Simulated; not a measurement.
{"formula": "Ag2Mo2O7", "space_group": "P-1", "property": "refractive index and optical absorption", "method": {"name": "r²SCAN by independent particles, moved to HSE06's gap, without excitons, local fields, phonons or spin–orbit coupling", "program": "dft", "known_error": "In our tests on 54 crystals with direct gaps over 1.2 eV, it missed the refractive index measured below the gap by 3% on average, while Abbe numbers were about a quarter too high, and absorption near the edge was often only half the measured."}, "notes": ["The onsets share the error of HSE06's gap. In our tests on 25 oxides of early transition metals to which it gave 2 to 4 eV, HSE06 missed the measured gap, mostly an edge of absorption, by 0.4 eV on average, and was usually too wide.", "Coordinates of k are in the reciprocal axes of the conventional cell.", "The remaining notes are on the crystal's structure and ground state.", "r²SCAN puts Cu's and Ag's filled d levels too high, so such a compound's gap is typically 0.8 to 1.5 eV too narrow, and can close."], "values": {"refractive_index_at_long_wavelengths": 2.36, "electronic_permittivity": 5.59, "refractive_index_at_589_nm": 2.5, "refractive_index_at_589_nm_by_polarisation": {"at 51° from b": 2.44, "at 34° from c": 2.49, "at 38° from a": 2.57}, "birefringence_at_long_wavelengths": 0.096, "birefringence_at_589_nm": 0.133, "abbe_number": 12, "onset_of_direct_absorption_at_1_per_μm_eV": 3.19, "onset_above_band_gap_eV": 0.1, "onset_of_direct_absorption_at_10_per_μm_eV": 3.43, "direct_absorption_at_589_nm_per_μm": 0, "efficiency_of_an_ideal_solar_cell_0.5_μm_thick_by_direct_absorption_percent": 2.8}, "structure": {"cell": {"a": 6.07, "b": 7.523, "c": 7.672, "alpha": 111.51, "beta": 92.5, "gamma": 113.14}, "sites": [["Ag", "2i", 0.2061, 0.2135, 0.2255], ["Ag", "2i", 0.2266, 0.7286, 0.5428], ["Mo", "2i", 0.2408, 0.7295, 0.0433], ["Mo", "2i", 0.3293, 0.3247, 0.7472], ["O", "2i", 0.075, 0.3789, 0.8928], ["O", "2i", 0.1388, 0.7502, 0.8383], ["O", "2i", 0.1669, 0.0537, 0.6667], ["O", "2i", 0.2501, 0.3902, 0.5647], ["O", "2i", 0.3571, 0.6409, 0.2682], ["O", "2i", 0.374, 0.9904, 0.2174], ["O", "2i", 0.4955, 0.3347, 0.0329]], "relaxed_in": "r²SCAN", "starting_structure": "a measured one from the Crystallography Open Database"}, "ground_state": {"method": "r²SCAN", "program": "dft", "energy_above_hull_meV_per_atom": 0, "magnetic_order": "none"}, "notes_on_the_results": {"notes": ["Every transition is moved up by 1.05 eV, which makes the least direct gap 3.12 eV, as in HSE06. The band gap in HSE06 is 3.09 eV, and without phonons nothing is absorbed between the two.", "The transition across r²SCAN's least direct gap, at the zone-boundary point k = (0.5, 0, −0.5), is forbidden or nearly so: its Kane energy 2|p|²/m is under 0.01 eV. No transition at that point up to 3.0 eV higher has a mean Kane energy of 1 eV.", "Some polarisation reaches 1 per μm at 3.14 eV, and at 3.34 eV all of them do, a spread of 0.20 eV. The first polarisation lies at 15° from a and the last at 41° from b, 84° apart.", "Up to 10 eV, the mean ε₂, smoothed, has peaks of 6.5 at 4.6 eV and 4.9 at 7.7 eV.", "Sunlight (AM1.5G) offers 1.4 mA/cm² above the band gap of 3.09 eV, of which a film 500 nm thick on a mirror, with no reflection at its front, absorbs 1.1. With only the radiative loss of a perfect absorber with that gap, a film's efficiency would be 2.8%."]}, "run_times": {"this_property": ["HSE06 single point with band energies (22 atoms, 36 k-points, bands at 2 k-points): 33 s on 16 vCPUs (AMD EPYC).", "r²SCAN single point with independent-particle optics, 2 runs (22 atoms, 64 k-points): 18 s (1 k-point for the optics, 52 empty bands) and 4.7 min (84 empty bands) on 16 vCPUs (AMD EPYC).", "Together these used 89 vCPU-minutes."]}}